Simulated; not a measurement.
{"formula": "Li6UO6", "space_group": "R-3m", "property": "large polarons", "method": {"name": "r²SCAN, by Fröhlich's model and Feynman's solution of it, from the band masses, the Born charges and the vibrations at Γ", "program": "dft", "known_error": "In our tests on six simple semiconductors and halides, the electrons' coupling lay within 20% of the value that follows from measurements in five (listed by Devreese, arXiv:cond-mat/0004497) and was half of it in CuCl (whose measured phonon we took from memory), and holes, edges of d or f bands and compounds of Pb, Bi or Po weren't tested."}, "notes": ["Spin–orbit coupling is left out. Where an edge is made of the levels of U, other than s levels, it can change that carrier's mass severalfold, and the other values change with the mass.", "Masses are in electron masses, at the polar phonons' energy from each band edge, and α is the Fröhlich coupling. The model leaves out short-range forces, which can trap a carrier whatever its α.", "Here k is in the reciprocal vectors of the cell that is given.", "The remaining notes are on the crystal's structure and ground state.", "Where empty 5f levels set the gap, that in r²SCAN can be far narrower than a hybrid functional's, and we haven't tested it against measurement.", "With spin–orbit coupling a gap in r²SCAN is usually too narrow, so it needn't be nearer the real one than the gap without."], "caution": "Some of these results are doubtful; see the notes after them.", "structure": {"cell": {"a": 8.368, "c": 7.353}, "sites": [["Li", "18f", 0.3551, 0, 0], ["U", "3a", 0, 0, 0], ["O", "18h", 0.1241, 0.8759, 0.1456]], "relaxed_in": "r²SCAN", "starting_structure": "a calculated one from the Materials Project"}, "values": {"electron_frohlich_coupling": 9.24, "electron_polaron_binding_meV": null, "electron_polaron_mass_m_e": null, "hole_frohlich_coupling": null, "hole_polaron_binding_meV": null, "hole_polaron_mass_m_e": null, "mean_longitudinal_polar_phonon_meV": 89}, "ground_state": {"method": "r²SCAN", "program": "dft", "energy_above_hull_meV_per_atom": 0, "magnetic_order": "none"}, "notes_on_the_results": {"notes": ["ε∞ is 3.04 and ε₀ is 6.62, and 1/ε∞ − 1/ε₀, as a mean over directions, is 0.178. The longitudinal polar modes that screen most lie at about 91 meV.", "Electrons, at the zone-boundary point k = (0, 1, 0.5): the conductivity mass is 17, and α uses ⟨√m⟩² = 18. Summed over the polar modes, α is 9.24, and with a mean phonon of 89 meV the length √(ħ/2mω) is 1.6 Å. The polaron is bound by 1060 meV, and its mass is 1300. The polaron's binding and mass count as no value, since so strongly coupled a carrier may well trap itself and hop, which a large polaron's model doesn't describe.", "Holes, at the zone-boundary point k = (0, 1, 0.5): the conductivity mass is 2.9, and α uses ⟨√m⟩² = 4.9, over 2 bands. Summed over the polar modes, α is 4.88, and with a mean phonon of 89 meV the length √(ħ/2mω) is 3.0 Å. The polaron is bound by 467 meV, and its mass is 18. With the band's anisotropy, the coupling is taken to add to the polaron's mass as α = 5.84 would in a round band. The bands' mixing, which is left out, would make the polaron heavier. By direction and band, the masses run from about 1.3 to 34 or more, so one mass stands for them only roughly. The polaron's binding and mass are unsure, and α is rough, since the length is too short for a model that treats the crystal as a continuum. None of these numbers for the holes counts as a value, since in r²SCAN another valley at the zone-boundary point k = (0.5, 0.5, 0), or a flat stretch of the band, lies within 0.05 eV of their edge, and the model leaves that out.", "The lowest vibration at Γ, at 42 cm⁻¹, is too near zero to tell whether the crystal would distort."]}, "run_times": {"this_property": ["r²SCAN DFPT Γ-point phonons, permittivity and Born charges with their ground state (13 atoms, 100 k-points, 192-point k-mesh for the field's response in a reduced basis, 672-point k-mesh for the sum of the electric susceptibility): 2.4 min on 16 vCPUs (AMD EPYC).", "r²SCAN single point with band energies, 3 runs (13 atoms, 80 k-points): from 7 s (bands at 16 k-points) to 11 s (bands at 56 k-points) on 4 vCPUs (AMD EPYC), summing to 26 s.", "Together these used 39 vCPU-minutes."]}}